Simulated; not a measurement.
{"formula": "Zr3CuAu2Al3", "space_group": "P-62m", "property": "optical response and colour of a metal", "method": {"name": "r²SCAN", "program": "dft", "known_error": "In our tests on 21 metals, its reflectance near 633 nm missed the measured one by 4 percentage points in the median, but by 19 to 28 in copper, TiN and AuAl₂, and in an earlier test by 38 in VN."}, "notes": ["The spectrum is that of independent particles, without local fields or spin–orbit coupling. The free electrons' damping isn't calculated, but taken as 0.1 eV. The transitions between bands are smeared by 0.1 eV, and their lifetimes, which would smooth peaks and dips, are left out.", "A reflectance is a flat surface's at normal incidence, and the colour is that of its mirror reflection in daylight. They and ε are means over polarisations. The film is free-standing and has that mean ε, and the sunlight is AM1.5G. The sphere is far smaller than the wavelength, and a value for a range is a mean over photon energy. The dip is the lowest clear local minimum from 390 to 750 nm, and its place is only rough.", "r²SCAN puts the filled d bands of Au too high, so any transitions from them begin too low, in a true metal by some tenths of an eV.", "The lowest plasmon is taken as the first energy at which ε₁ rises through zero with an ε₂ under 2, or under 5 if that zero is sharp. The strongest peak of energy loss can lie far higher. Over 8 eV ε₁ often grazes zero, so the plasmon can be many eV wide, and another zero could have counted. Its energy hasn't been tested against measurement."], "values": {"unscreened_plasma_energy_of_free_electrons_eV": 1.88, "least_unscreened_plasma_energy_over_polarisations_eV": 1.76, "polarisation_of_plasmon_and_onset": "along c", "lowest_plasmon_eV": 15.25, "interband_onset_eV": null, "reflectance_percent": {"450 nm": 58, "550 nm": 54, "633 nm": 57, "650 nm": 56}, "permittivity_at_633_nm": {"ε1": 3.3, "ε2": 26}, "dip_in_reflectance": {"wavelength_nm": 520, "reflectance_percent": 52}, "interband_ε2": {"0.5 eV": 68, "0.75 eV": 44, "1 eV": 39, "1.25 eV": 37, "1.5 eV": 28, "2 eV": 26, "3 eV": 12, "5 eV": 11}, "colour_CIELAB": {"L*": 79, "a*": 4, "b*": -1, "C*": 4}, "sunlight_absorbed_by_an_opaque_piece_percent": 43, "daylight_through_a_10_nm_film_percent": 20, "width_of_hyperbolic_range_eV": 0.0, "absorption_of_a_small_sphere_in_water_um2_per_um3": {"400 to 700 nm": 15, "700 to 1350 nm": 4.3}, "mean_interband_ε2_from_800_to_2500_nm": 41}, "structure": {"cell": {"a": 6.802, "c": 4.024}, "sites": [["Zr", "3f", 0.4053, 0, 0], ["Cu", "1a", 0, 0, 0], ["Au", "2d", "1/3", "2/3", 0.5], ["Al", "3g", 0.7605, 0, 0.5]], "relaxed_in": "r²SCAN", "starting_structure": "a calculated one from the Alexandria database"}, "ground_state": {"method": "r²SCAN", "program": "dft", "energy_above_hull_meV_per_atom": 3, "magnetic_order": "none"}, "notes_on_the_results": {"notes": ["The free electrons' plasma energy is 1.88 eV (1.8 across c and 2.1 along c). The plasmon is given for light polarised along c, where the crystal conducts best. That polarisation's ε₁ first rises through zero at 0.20 eV, but with an ε₂ of 116 that is too damped to count as a plasmon. The lowest zero that is sharp, or has little loss, is the plasmon at 15.25 eV.", "Up to 8 eV, the mean ε₂ of the transitions between bands has a local peak of 11 at 5.1 eV. For light polarised along c, the ε₂ of the transitions between bands is already over 1 at 0.3 eV, the lowest energy that is looked at, so no onset is given. A clear window, in which it stays under 1 just above the plasmon, is looked for only where the plasmon lies under 5 eV.", "At 633 nm, by axis, ε is 6.9 + 27i across c and −3.8 + 25i along c. Depending on the polarisation, it reflects 55% across c and 60% along c, a contrast of 5 points.", "Between 0.5 and 5 eV, a small sphere of it in water absorbs with its most prominent peak at 3.83 eV, where its cross-section for each volume is 48 μm² per μm³ and ε is −1.2 + 7.0i for the polarisation that absorbs most. The sphere's plasmon needs ε₁ near −3.5 and a small ε₂.", "From 3.04 eV to 3.41 eV, ε₁ is negative for one polarisation and positive for another, and that is the widest of several such stretches. But to count as hyperbolic it has to be larger in size than ε₂ in both, and no such range is 0.05 eV wide. Within that stretch it comes nearest at 3.20 eV, where ε is −1.9 + 10i across c and 1.8 + 11i along c."]}, "run_times": {"this_property": ["r²SCAN single point with independent-particle optics (9 atoms, 539 k-points, 115 bands, k·p interpolation between the k-points): 91 s on 4 vCPUs (AMD EPYC)."]}}